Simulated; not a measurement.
{"formula": "Rb2Mg5As4", "space_group": "Cmcm", "property": "point defect", "of": {"defect": "interstitial H"}, "method": {"name": "r²SCAN+rVV10 supercell at one k-point, searched from several starting structures in PBEsol, corrected for its size, and set against HSE06's band edges", "program": "VASP 6.6.1, with our DFT code for the band edges and the permittivity, and pydefect 0.10.1 for the correction", "known_error": "Hydrogen's levels were 0.07 eV from measured ones on average in eight semiconductors; formation energies were 0.5 eV off for Schottky and Frenkel pairs, nearly all in halides, and a like calculation of neutral oxygen vacancies was 0.8 eV off."}, "notes": ["Charges from +1 to −1 were calculated, in a supercell of 66 atoms whose images lie 12.2 Å apart. There, at one mean-value k-point, away from Γ, VASP relaxed twelve defect structures with PBEsol, and then, with r²SCAN+rVV10, the best at each charge that the defect held. A relaxation stops, often at its first step in the second functional, once it is predicted to gain under 4 meV more in the first or 8 meV in the second, and that gain is counted. One that runs out of steps may have up to 50 meV left. The size correction (after Kumagai and Oba) uses a static permittivity of 11.1 to 12.8 by axis.", "H₂ is taken as no richer than at 1000 K and 1 bar, and all else is at 0 K.", "Only its likeliest places were calculated, so a lower one may have been missed. Only the nearest neighbours are listed, so longer bonds may be left out.", "The remaining notes are on the crystal's structure and ground state.", "The gap in r²SCAN+rVV10 is typically 20 to 30% too narrow, by our tests."], "structure": {"cell": {"a": 12.218, "b": 7.332, "c": 12.309}, "sites": [["Rb", "8e", 0.2123, 0, 0], ["Mg", "4c", 0, 0.0061, 0.25], ["Mg", "8f", 0, 0.3588, 0.6093], ["Mg", "8g", 0.1441, 0.3741, 0.25], ["As", "8f", 0, 0.2726, 0.0964], ["As", "8g", 0.1567, 0.7452, 0.25]], "relaxed_in": "r²SCAN+rVV10", "starting_structure": "a guess, made by putting other elements into another crystal's structure, and relaxing or resizing it with learned potentials"}, "values": {"host_band_gap_eV": 2.1, "stable_charges": [1, -1], "transition_levels": [{"charges": "+1/-1", "above_valence_band_eV": 1.13, "below_conduction_band_eV": 0.98}], "formation_energy_with_fermi_level_at_valence_band_top_eV": {"+1": 0.68, "-1": 2.93}, "formation_energy_with_fermi_level_in_mid_gap_eV": 1.73, "growth_for_these_energies": {"favours_the_defect": "most", "chemical_potentials_from_elements_at_0_K_eV": {"H": -0.71}, "in_equilibrium_with": ["H₂ gas at 1000 K and 1 bar"]}}, "ground_state": {"method": "r²SCAN+rVV10", "program": "our DFT code", "energy_above_hull_meV_per_atom": 0, "magnetic_order": "none"}, "notes_on_the_results": {"notes": ["Aligned by the mean electrostatic potential, HSE06's valence-band top lies 0.23 eV below r²SCAN+rVV10's, and its conduction-band bottom 0.08 eV below r²SCAN+rVV10's, whose gap is 1.95 eV with the supercell's settings. Unless it is said below, a deep level stays put while those edges move, so its depth changes by that edge's shift.", "The level (+1/−1) takes more than one electron at once (negative U), and there the charge 0 lies 0.13 eV higher with its electron self-trapped (and its self-interaction taken out).", "At a charge of +1, it has 1 As at 1.56 Å. At a charge of −1, it has 2 Mg at 1.83 Å.", "The following capture's numbers are only for information, and aren't settled, since one of its two states is never stable. At a charge of 0 the defect can capture a hole from the valence-band top, which frees 1.26 eV. The atoms then move, by 2.6 amu^½ Å in mass-weighted distance, and give 0.99 eV to phonons, so the emission peaks at 0.27 eV. Of that relaxation, 0.07 eV is the correction for the cell's size, mostly for the ions' polarisation beyond it. The motion and its forces are only those within the cell. By the forces that set off that motion, the phonons' mean energy is 91 meV, and so the Huang–Rhys factor is 11. That makes the band 0.71 eV wide at half its height in the cold, and 0.73 eV at 300 K. The two states' parabolas cross 0.02 eV up, which is the classical barrier to capture without light. Any error in HSE06's gap passes into these energies. This capture is at the level (+1/0), 1.26 eV above the valence-band top and 0.85 eV below the conduction-band bottom. That isn't among the levels above, since the state at a charge of 0 misses being stable by 0.13 eV where it comes nearest. In that state the electron traps itself. 39% of its orbital is on one As, with 19% on one H and 8% on another As, up to 5.0 Å away. The first As's bond to H, of 1.56 Å, lengthens by 0.44 Å, its 5 bonds to Mg, of 2.66 to 3.08 Å, shorten by between 0.05 and 0.12 Å, and its 4 bonds to Rb, of 3.55 to 4.11 Å, change by between −0.13 and +0.09 Å.", "With the Fermi level at the valence-band top, the formation energy is 1.93 eV at a charge of 0. By these runs that charge is never stable."]}, "run_times": {"this_property": ["Our DFT code, r²SCAN single point (22 atoms, 16 k-points): 16 s on 4 vCPUs (Intel Xeon).", "Our DFT code, r²SCAN single point (22 atoms, 81 k-points): 9 s on 16 vCPUs (AMD EPYC).", "Our DFT code, r²SCAN single point with band energies, 2 runs (22 atoms, 16 k-points): 6 s (bands at 17 k-points) and 18 s (bands at 43 k-points) on 16 vCPUs.", "Our DFT code, r²SCAN single point with band energies, 2 runs (22 atoms): 28 s (16 k-points, bands at 8 k-points) and 37 s (32 k-points, bands at 4 k-points) on 4 vCPUs (Intel Xeon).", "Our DFT code, HSE06 single point with band energies (22 atoms, 24 k-points, bands at 1 k-point): 1.9 min on 32 vCPUs (Intel Xeon).", "Our DFT code, r²SCAN DFPT Γ-point phonons, permittivity and Born charges with their ground state (22 atoms, 32 k-points, further k-points of its own for the field's response): 2.5 min on 16 vCPUs (AMD EPYC).", "pydefect, finite-size charge corrections, 16 runs: 2 to 3 s each on 4 vCPUs (AMD EPYC), summing to 39 s.", "Its runs, timed or not, include those on the perfect crystal, and any on an element, but not those behind its hull of competing phases."]}}